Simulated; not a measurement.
{"film": "amorphous In₂O₃", "defect": "one H in an oxygen vacancy", "series": "Single H atoms in oxygen vacancies in amorphous In₂O₃, from site to site", "method": "Plane-wave PAW DFT in our DFT code, at the one k-point (¼, ¼, ¼) and at the film's own fixed lattice. r²SCAN found the structures, with the middle of a smooth cutoff at 330 eV in the searches and then at 540 eV. HSE06, DD-PBE0 and HISS are single points at those structures, at 510 eV. DD-PBE0 has 1/ε∞ = 0.243 of exact exchange, by the film's calculated ε∞, and HISS is a double range-separated hybrid. An even number of electrons was relaxed without spin, and then tested for a lower magnetic state in r²SCAN, but in the hybrids only at saddles with a narrow gap. \"HSE06, relaxed\" is no single point, but has each structure converged again in HSE06. At each charge DFT relaxed starting structures about the site, and for a full shell that stayed there a learned potential proposed more. The lowest form at the site was taken, which needn't be the lowest in the cell. Where hops were searched, it then settled, step by step, into any lower minimum that it reaches with its electrons kept, either over less than 0.2 eV or, if that minimum is no hop away, by a way no higher than its lowest hop. Values are for the settled form unless they say otherwise. Only forms with the H on metal were searched, and a hydroxyl beside trapped electrons may lie lower. Further electrons count as the defect's if a metal within 4.2 Å of the H has a good share of them, so their trap may be a new bond beside it. Some starts at −1 moved metals or an O by 1 to 3 Å to make room for one, and how fast such a form arises is unknown. The learned potential followed up only the first round of those starts, and only where that gave a new or lower form. A formation energy has the Fermi level at the conduction edge, counts O from ½O₂ and H from ½H₂ at rest, and has Kumagai and Oba's correction for a charge's images. A level (q/q′) is the Fermi level at which those charges tie. Levels are counted from the same method's conduction edge in the perfect cell, with its atoms at rest, so a negative one is in the gap and a positive one in the band. That edge is at Γ, from a 2×2×2 mesh. Electrons that spread over more than a quarter of the atoms are the band's, and give no value. Atoms' shares and charges, lengths and harmonic wavenumbers are r²SCAN's. A free energy adds the ideal gas and three modes for each atom that comes or goes, and no other change in the film's vibrations or edges. To see whether the glass itself had relaxed, each full shell's form was undone, with any missing O put back in the best of up to 25 holes. A form one hop away wasn't, and may include such a gain. It's the end of one of the lowest few hops, and others may end lower. In, Ga and Zn count as bonded to O within 2.65, 2.35 and 2.5 Å, and to H within 2.45, 2.2 and 2.25. A bond to O is broken or made if it passes that by 0.15 Å on both sides. Coordinates are in Å from the O, the vacant site, the H or the middle of two H.", "film's_making": "The film is modelled by 7 cubic, periodic and stoichiometric cells of 180 atoms, with no surface and no hydrogen of their own. A learned potential cooled each from a melt, at 30 K/ps from 1,900 to 700 K, at no pressure. Most compositions were cooled more slowly, but those like this one then tend to crystallise. 5 more of this film's cells were dropped for beginning to crystallise. r²SCAN relaxed the cells to zero pressure, though a cube keeps a shear stress of about 1 GPa, and aged them: it put a vacancy (neutral, and +2) or a proton at each O, or a hydride beside each metal atom, relaxed, undid that and relaxed again, and kept any form that was over 0.04 eV lower with no O–O or metal–metal bond. A wider search can still find lower ones. A sputtered or ALD film isn't made so, and its structure may differ.", "known_errors": "At 34 sites r²SCAN's search was repeated with twice the effort and another seed. Of their 60 forms, 49 kept their energy within 0.05 eV. Seven came out lower, by up to 0.4 eV (about 30% of r²SCAN's gap), and four higher, by up to 0.75. Forms in five compositions were relaxed again in cells eight times as large, in r²SCAN at the lower cutoff and with no new search. Some bare vacancies then gave their electrons to the band, and fell by 0.4 to 1.5 eV (30% of r²SCAN's gap or more), so the small cell can hold forms that a film wouldn't. They were all three neutral ones whose filled level lay within 0.3 eV of the conduction edge, three of 13 from there to 0.7, and seven of nine at +1 within 0.6, but none of 13 deeper forms. With electrons kept at the defect, 39 levels moved by 0.05 eV (root mean square; 4% of that gap), and 81 formation energies by 0.06, but 20 others, in which more than five atoms move over 0.5 Å, by 0.18 (15%). At the same structures, 16 r²SCAN levels differed in VASP by 0.04 eV, and 40 formation energies by 0.07 (root mean squares; 3 and 5% of the gap). From each method's conduction edge, 29 levels lay on average 0.57 eV higher in r²SCAN than in the RPA with G₀W₀'s edge, and 0.40 higher in HSE06 (19 and 14% of G₀W₀'s gap). DD-PBE0's and HISS's differed from the RPA's by 2 and 5% of it (root mean squares), though their gaps are 17% wider. Those tests were made before starts that rearrange the film were added at −1. With about twice the starts, that form's energy then stayed within 0.05 eV at 11 of 16 sites, fell at two, by up to 0.7 eV (about half of r²SCAN's gap), and rose at three, by up to 0.5. In cells eight times as large, 20 forms with two electrons trapped beside one H were relaxed again too. Five of the nine whose filled level lay over r²SCAN's conduction edge or within 0.3 eV of it gave them to the band, but none of 11 deeper ones. With their electrons kept, their levels moved by 0.05 eV (root mean square; 3% of r²SCAN's gap). ", "lab_check": "We found no measured thermodynamic level or formation energy of this defect in an amorphous film, so those and their trends with composition are unchecked. In crystalline ZnO, r²SCAN makes H on an O site a shallow donor, as is observed. Five of hydrogen's harmonic wavenumbers in crystalline ZnO and In₂O₃ were 5.3% from measured ones in r²SCAN (root mean square, with the stretches' anharmonicity taken out), which just misses our bar of 5%. This defect's two were 8% low and 5% high. HSE06's gap of amorphous InGaZnO₄ is 21% under measured ones, and DD-PBE0's and HISS's are 8 to 9% over.", "cell": {"atoms": "In72 O108", "side_Å": 13.43, "film's_density_g/cm³": 6.77}, "site": "cell 5, site 153 (In4), an O that was chosen at random, apart from its cell's others", "that_O_in_the_perfect_film": {"its_metals_(and_how_many_O_each_has)": "In at 2.17 Å (6 O), In at 2.18 Å (6 O), In at 2.29 Å (6 O), In at 2.37 Å (6 O)", "Bader_charge_e": -1.29, "electron's_potential_energy_over_the_mean_at_O_eV": 0.49, "atoms_within_3.5_Å_xyz": "O 0.00 0.00 0.00; In 1.31 1.57 0.73; In -2.15 -0.21 -0.31; In 0.14 -1.26 -1.91; In -0.21 -1.00 2.14; O -1.24 -2.26 -0.48; O -1.97 0.13 1.92; O 1.99 -0.04 -2.01; O 1.09 0.53 2.69; O 1.54 -2.10 1.49; O 1.03 2.76 -0.97; In 2.81 -1.34 -0.12; O -1.69 -0.33 -2.64; O -0.24 2.94 1.39; O 1.56 -2.75 -1.19; O 3.25 0.51 0.77"}, "cell's_gap_eV": {"r²SCAN": 1.09, "HSE06": 1.99, "DD-PBE0": 2.61, "HISS": 2.88, "HSE06, relaxed": 2.06}, "calculated_static_permittivity_in_the_correction": 15.9, "charges": [{"charge": "+1", "starting_structures": "25", "hydrogen_is": "H on metal", "hydrogen": [{"nearest_O_Å": 2.581, "its_metals": "In at 1.85 Å (5 O), In at 2.02 Å (5 O)", "Bader_charge_e": -0.47}], "from_the_chosen_site_Å": 1.98, "film's_change": {"furthest_move": "O by 1.05 Å", "move_over_0.5_Å": "2 O", "bonds_broken": "1 In–O", "bonds_made": "3 In–O"}, "atoms_within_3.5_Å_xyz": "H 0.00 0.00 0.00; In -1.16 -1.43 0.18; In 0.29 2.00 -0.02; O 2.21 1.26 -0.42; O 0.92 1.49 1.95; O -2.57 -0.21 -0.79; O -0.85 -1.22 2.47; In 2.57 0.23 1.31; O -0.62 2.25 -1.89; O 0.24 -2.97 0.45; O -0.68 -1.95 -2.19; O -1.37 2.57 1.30; In -0.85 1.10 2.99", "H's_wavenumbers_cm⁻¹": [1575, 652, 607], "formation_energy_eV": {"r²SCAN": 2.11, "HSE06": 1.99, "DD-PBE0": 2.28, "HISS": 2.54, "HSE06, relaxed": 2.06}, "of_which_the_images'_correction_in_r²SCAN_eV": 0.08, "to_add_for_a_free_energy_eV": {"note": "Those two gases can't be in equilibrium together. In H₂, water sets a far lower potential for O, which wasn't calculated."}}, {"charge": "0", "starting_structures": "4, of which 3 gave electrons to the conduction band", "hydrogen_is": "H on metal", "hydrogen": [{"nearest_O_Å": 2.638, "its_metals": "In at 1.82 Å (4 O)", "Bader_charge_e": -0.42}], "trapped_electrons": {"of_the_highest_filled_level": "In with 4 O has 17% (and gains 0.34 e), In with 4 O has 14% (and gains 0.34 e)", "closest_of_those_metals": "In–In at 3.14 Å, against 3.89 in the perfect film"}, "from_the_chosen_site_Å": 0.61, "film's_change": {"furthest_move": "O by 2.48 Å", "move_over_0.5_Å": "2 O and 1 In", "bonds_broken": "3 In–O", "bonds_made": "5 In–O"}, "trapped_electrons'_Kohn–Sham_level_eV": {"r²SCAN": -0.03, "HSE06": -0.49, "DD-PBE0": -1.08, "HISS": -1.05, "HSE06, relaxed": -0.53}, "formation_energy_eV": {"r²SCAN": 5.23, "HSE06": 5.15, "DD-PBE0": 5.16, "HISS": 5.66, "HSE06, relaxed": 5.19}}, {"charge": "−1", "starting_structures": "100, of which 89 gave electrons to the conduction band", "hydrogen_is": "H on metal", "hydrogen": [{"nearest_O_Å": 2.617, "its_metals": "In at 1.85 Å (5 O), In at 2.28 Å (5 O)", "Bader_charge_e": -0.47}], "trapped_electrons": {"of_the_highest_filled_level": "In with 3 O has 16% (and gains 0.73 e), In with 4 O has 12% (and gains 0.43 e)", "closest_of_those_metals": "In–In at 2.82 Å, against 3.31 in the perfect film"}, "from_the_chosen_site_Å": 0.47, "film's_change": {"furthest_move": "O by 3.74 Å", "move_over_0.5_Å": "10 O and 3 In", "bonds_broken": "12 In–O", "bonds_made": "11 In–O"}, "atoms_within_3.5_Å_xyz": "H 0.00 0.00 0.00; In 0.88 1.56 0.46; In -0.59 -1.06 1.93; O 0.73 0.47 2.47; In 2.27 -1.33 -0.44; O 1.13 -2.12 1.17; O -1.70 -1.91 -0.92; O 1.29 -0.08 -2.39; O -1.88 1.57 -1.27; O -2.33 0.02 1.55; In -2.80 -0.15 -0.57; O 2.81 0.54 0.45; In -0.45 -1.34 -2.57; O 0.81 2.89 -1.20; O -0.61 2.97 1.10; O 1.03 -2.75 -1.54", "H's_wavenumbers_cm⁻¹": [1357, 827, 678], "trapped_electrons'_Kohn–Sham_level_eV": {"r²SCAN": -0.58, "HSE06": -1.2, "DD-PBE0": -1.8, "HISS": -1.82, "HSE06, relaxed": -1.24}, "formation_energy_eV": {"r²SCAN": 5.39, "HSE06": 4.63, "DD-PBE0": 4.38, "HISS": 4.3, "HSE06, relaxed": 4.6}, "of_which_the_images'_correction_in_r²SCAN_eV": 0.04, "to_add_for_a_free_energy_eV": {"note": "Those two gases can't be in equilibrium together. In H₂, water sets a far lower potential for O, which wasn't calculated."}}], "level_(+1/−1)_from_the_conduction_edge_eV": {"r²SCAN": 1.64, "HSE06": 1.32, "DD-PBE0": 1.05, "HISS": 0.88, "HSE06, relaxed": 1.27}, "stable_charge_at_the_conduction_edge,_before_any_hop": {"r²SCAN": "+1", "HSE06": "+1", "DD-PBE0": "+1", "HISS": "+1", "HSE06, relaxed": "+1"}, "those_methods_agree_on_it": true, "formation_energy_of_this_site's_vacancy_with_no_H,_before_any_settling_elsewhere,_by_charge_eV": {"+2": {"r²SCAN": 1.19, "HSE06": 1.19, "DD-PBE0": 1.76, "HISS": 2.26, "HSE06, relaxed": 1.32}}, "energy_of_filling_it_from_H₂,_for_each_H,_with_electrons_at_the_conduction_edge_eV": {"from charge +2 to +1": {"r²SCAN": 0.92, "HSE06": 0.79, "DD-PBE0": 0.52, "HISS": 0.28, "HSE06, relaxed": 0.75}}, "repeats": [{"method": "Exact exchange with RPA correlation in our DFT code, on r²SCAN's orbitals, with a screening cutoff of 200 eV and at the same k-point and structures. The program warns of so coarse a mesh, but in one InGaZnO₄ cell a 2×2×2 one moved a level and two barriers by under 0.01 eV (about 1% of a barrier). The gap and the edge are G₀W₀'s, on r²SCAN, with a 2×2×2 mesh and a screening cutoff of 100 eV, and the images' correction is r²SCAN's.", "cell's_gap_eV": 2.13, "level_(+1/−1)_from_the_conduction_edge_eV": 1.07}], "notes": ["At charge 0, in r²SCAN, HSE06 and relaxed HSE06, the highest filled level lies over the conduction edge or within 0.6 eV of it, so in a larger cell the band may take its electrons.", "At charge −1, the film doesn't go back once the defect is undone, but in r²SCAN stays 0.25 eV over where it began."], "note_on_the_runs": "A run of rough relaxations has up to four, with the time of all and the steps of the longest.", "run_times": ["rough r²SCAN relaxations of a search, in our DFT code, 15 runs (180 atoms): 38 to 407 s each on 8 vCPUs (AMD EPYC).", "relaxations with a learned potential, and not DFT (180 atoms): 8 s on one shared H100.", "rough r²SCAN relaxations of a search, in our DFT code, 41 runs (180 atoms): 164 to 3,023 s each on 4 vCPUs (AMD EPYC, AMD EPYC 9755, Intel Xeon).", "r²SCAN relaxation and single point, in our DFT code, 5 runs (180 atoms): 227 to 1,101 s each on 8 vCPUs (AMD EPYC, AMD EPYC 9755).", "single points in HSE06, DD-PBE0, HISS, with the search for lower states, in our DFT code, 2 runs (180 atoms): 36 to 40 s each on one H200.", "HSE06 relaxation and single point, in our DFT code, 2 runs (180 atoms): 24 to 27 s each on one H200.", "r²SCAN force constants by finite differences, in our DFT code, 3 runs (180 atoms): 307 to 635 s each on 8 vCPUs (AMD EPYC, AMD EPYC 9755).", "single points in HSE06, DD-PBE0, HISS, with the search for lower states, in our DFT code, 2 runs (180 atoms): 41 to 216 s each on one H100.", "HSE06 relaxation and single point, in our DFT code, 2 runs (180 atoms): 25 to 60 s each on one H100.", "the molecule O₂ in each method, in our DFT code (2 atoms): 53 s on one H200.", "the molecule H₂ in each method, in our DFT code (2 atoms): 69 s on one H200.", "single point with r²SCAN, then GW, in our DFT code (180 atoms): 49 s on one H100.", "single point with r²SCAN, then the RPA, in our DFT code (180 atoms): 113 s on one H200.", "single point with r²SCAN, then the RPA, in our DFT code (180 atoms): 375 s on one H100.", "r²SCAN relaxation and single point, in our DFT code (180 atoms): 15 s on one H200.", "single points in r²SCAN, HSE06, DD-PBE0, HISS, with the search for lower states, in our DFT code (180 atoms): 147 s on one H200.", "single points in HSE06, with the search for lower states, in our DFT code (180 atoms): 46 s on one H200."]}